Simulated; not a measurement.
{"formula": "SrZr2F10", "space_group": "C2/c", "property": "Seebeck coefficient against doping and temperature", "of": {"carriers": "holes"}, "method": {"name": "Boltzmann equation at a constant relaxation time, on r²SCAN's bands with spin–orbit coupling", "program": "The DFT code and BoltzTraP2 26.3.1", "known_error": "In our only tests with gaps over 1 eV in r²SCAN, on three oxides and TiCoSb, whose gaps reach 2.2 eV, it fell short of all 14 measured coefficients, typically by a third. Our checks add no k-points between the lines that a note describes, so a value can occasionally be off by several times what they show, above all where many bands cross near an edge, as in a supercell."}, "notes": ["Each mass is that of one parabolic band with as many holes and the same conductivity or Seebeck coefficient.", "The values without an axis are for grains of all orientations side by side. In so low a symmetry the axes are the conductivity's principal ones, which are found anew at each doping and temperature.", "While one sign of carrier conducts, the coefficient depends on how the relaxation time changes with energy, and not on its length. The second set of values has scattering in proportion to the density of states, which in doped crystals missed measurements by more, nearly always falling short, and sometimes had the wrong sign.", "Doping only moves the Fermi level in the static crystal's bands, which is crude at 10²¹ per cm³. Phonon drag and polarons are left out, and whether the crystal can be so doped or so heated isn't calculated.", "The remaining notes are on the crystal's structure and ground state.", "The gap of a halide in r²SCAN is typically 25 to 35% too narrow, by our tests."], "caution": "Some of these results are doubtful; see the notes after them.", "structure": {"cell": {"a": 5.801, "b": 15.696, "c": 8.803, "beta": 106.2}, "sites": [["Sr", "4e", 0, 0.0732, 0.25], ["Zr", "8f", 0.1866, 0.3487, 0.0855], ["F", "4e", 0, 0.3127, 0.25], ["F", "4e", 0, 0.8031, 0.25], ["F", "8f", 0.1325, 0.3634, 0.5693], ["F", "8f", 0.134, 0.2116, 0.0699], ["F", "8f", 0.1906, 0.0595, 0.0293], ["F", "8f", 0.2441, 0.4454, 0.2367]], "relaxed_in": "r²SCAN", "starting_structure": "a guess, made by putting other elements into another crystal's structure, and relaxing or resizing it with learned potentials"}, "values": {"net_doping_per_cm3": [1e+18, 1e+19, 1e+20, 1e+21], "seebeck_coefficient_microvolt_per_K": {"300 K": [773, 575, 377, 184], "600 K": [827, 629, 430, 231], "900 K": [849, 651, 452, 252]}, "seebeck_coefficient_with_scattering_by_density_of_states_microvolt_per_K": {"300 K": [718, 520, 323, 134], "600 K": [797, 598, 400, 203], "900 K": [830, 632, 433, 234]}, "seebeck_coefficient_by_axis_microvolt_per_K": {"best conducting": {"300 K": [773, 575, 377, 183], "600 K": [828, 630, 431, 232], "900 K": [848, 650, 452, 251]}, "second": {"300 K": [794, 596, 398, 204], "600 K": [835, 636, 438, 237], "900 K": [852, 654, 455, 255]}, "third": {"300 K": [744, 546, 348, 153], "600 K": [805, 607, 408, 210], "900 K": [847, 648, 450, 252]}}, "conductivity_over_relaxation_time_1e18_per_ohm_m_s": {"300 K": [0.0018, 0.018, 0.18, 1.6], "600 K": [0.00098, 0.0098, 0.097, 0.9], "900 K": [0.00067, 0.0067, 0.067, 0.63]}, "conductivity_over_relaxation_time_by_axis_1e18_per_ohm_m_s": {"best conducting": {"300 K": [0.0039, 0.039, 0.38, 3.4], "600 K": [0.0021, 0.021, 0.21, 2.0], "900 K": [0.0015, 0.015, 0.14, 1.4]}, "second": {"300 K": [0.00092, 0.0092, 0.091, 0.85], "600 K": [0.00056, 0.0056, 0.056, 0.53], "900 K": [0.00039, 0.0039, 0.039, 0.37]}, "third": {"300 K": [0.00059, 0.0059, 0.058, 0.46], "600 K": [0.00026, 0.0026, 0.026, 0.23], "900 K": [0.00017, 0.0017, 0.016, 0.15]}}, "fermi_level_below_the_valence_band_top_eV": {"300 K": [-0.18, -0.12, -0.06, 0.0], "600 K": [-0.42, -0.3, -0.18, -0.06], "900 K": [-0.67, -0.49, -0.31, -0.13]}, "conductivity_mass_in_electron_masses": {"300 K": [16, 16, 16, 18], "600 K": [29, 29, 29, 31], "900 K": [42, 42, 42, 45]}, "seebeck_mass_in_electron_masses": {"300 K": [8.7, 8.7, 8.7, 8.3], "600 K": [6.6, 6.6, 6.6, 6.3], "900 K": [5.2, 5.2, 5.2, 5.0]}, "highest_power_factor_over_relaxation_time_1e10_W_per_m_K2_s": {"300 K": 5.3, "600 K": 4.8, "900 K": 4.0}, "doping_at_that_power_factor_per_cm3": {"300 K": 1e+21, "600 K": 1e+21, "900 K": 1e+21}, "seebeck_coefficient_at_that_power_factor_microvolt_per_K": {"300 K": 187, "600 K": 231, "900 K": 252}, "gap_of_these_bands_eV": 6.7}, "ground_state": {"method": "r²SCAN", "program": "dft", "energy_above_hull_meV_per_atom": 26, "magnetic_order": "none"}, "notes_on_the_results": {"notes": ["The holes are so heavy that they may hop rather than move in bands, which the calculation assumes.", "The bands have a gap of 6.70 eV, against a gap of 6.70 eV without spin–orbit coupling.", "Within 0.3 eV of their top, the valence bands have maxima at Γ (one valley), at the zone-boundary point k = (0, 1, 0) (one valley, 0.05 eV lower), at a point near k = (0, 0.5, 0.5) (one valley, 0.11 eV lower) and at the zone-boundary point k = (0, 0, 0.5) (one valley, 0.14 eV lower). Here k is in the reciprocal axes of the conventional cell. Valleys with a barrier of under 15 meV between them count as one. Where two bands cross, the interpolation can make the crossing look like a valley.", "The sums count the calculated bands' states within 1.2 eV of the band edges, with BoltzTraP2's limit on the Fermi function's argument (fd._FD_XMAX) set to 60. For the second set, our script finds the mean squared velocity at each energy in bins of 0.005 meV, on up to eight randomly shifted k-meshes.", "BoltzTraP2 interpolated the bands from 909 k-points that symmetry leaves distinct, and misses further points near the edges by about 1 meV. The crystal's lattice planes lie up to 8.5 Å apart, so each k-point near a band edge was put on a line of 16 across the zone, at right angles to those planes. As a check, the sums were repeated with lines of half as many, and with a Fourier series that is smoother from one line to the next, each time with other random shifts. That changes the given tables of Seebeck coefficients and conductivities by 2% or less, with a coefficient's size taken as at least 86 μV/K and at most 500.", "The highest power factor is sought among the dopings of 10¹⁷ to 10²¹ per cm³ that give the coefficient the carriers' own sign, and leave the Fermi level within 0.5 eV of the gap. At 600 and 900 K it is still rising at one of those limits."]}, "run_times": {"this_property": ["r²SCAN+SOC single point with band energies, 2 runs (26 atoms, 24 k-points): 45 s (bands at 39 k-points) and 60 s (bands at 53 k-points) on 16 vCPUs (Intel Xeon).", "r²SCAN+SOC single point with band energies, 5 runs (26 atoms, 24 k-points): from 3.7 min (bands at 170 k-points) to 7.1 min (bands at 169 k-points) on 16 vCPUs (Intel Xeon), summing to 28 min.", "BoltzTraP2, band interpolation and Boltzmann transport, 3 runs (26 atoms, 31 bands): from 41 s (457 irreducible k-points) to 48 s (909 irreducible k-points) on 4 vCPUs (AMD EPYC), summing to 2.2 min.", "BoltzTraP2, band interpolation and search for valleys (26 atoms, 31 bands, 68 irreducible k-points): 3 s on 4 vCPUs (AMD EPYC).", "Together these used 8.0 vCPU-hours."]}}